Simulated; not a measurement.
{"formula": "La2Ni4InSn3", "space_group": "P-4m2", "property": "electric field gradients and quadrupole couplings", "method": {"name": "r²SCAN", "program": "our DFT code", "known_error": "In our tests on 74 crystals, 83 quadrupole couplings of various elements lay typically 10% from the measured ones, and within 25% four times in five, though small ones can be far off."}, "notes": ["The gradients are for atoms at rest. Vzz is the tensor's principal value of largest size. A coupling is the size of eQVzz/h, for the isotope's tabulated quadrupole moment Q (Stone, IAEA, INDC(NDS)-0833, 2021). A site's number counts its element's sites in the structure's order.", "Spin–orbit coupling is left out, which can move the gradients at and beside In and Sn. In our tests it moved some heavy elements' by next to nothing, and Bi's in Bi₂Se₃ by over half."], "caution": "Some of these results are doubtful; see the notes after them.", "values": {"sites": {"La": {"Vzz_1e21_V_per_m2": 4.27, "asymmetry": 0.33, "isotope": "139La", "quadrupole_coupling_size_MHz": 21.3, "highest_NQR_line_MHz": 4.51}, "Ni1": {"Vzz_1e21_V_per_m2": 0.51, "asymmetry": 0.0, "isotope": "61Ni", "quadrupole_coupling_size_MHz": 1.99, "highest_NQR_line_MHz": 0.993}, "Ni2": {"Vzz_1e21_V_per_m2": 0.53, "asymmetry": 0.0, "isotope": "61Ni", "quadrupole_coupling_size_MHz": 2.06, "highest_NQR_line_MHz": 1.03}, "Ni3": {"Vzz_1e21_V_per_m2": 0.96, "asymmetry": 0.33, "isotope": "61Ni", "quadrupole_coupling_size_MHz": 3.75, "highest_NQR_line_MHz": 1.91}, "In": {"Vzz_1e21_V_per_m2": -6.33, "asymmetry": 0.0, "Vzz_axis": "along c", "isotope": "115In", "quadrupole_coupling_size_MHz": 118, "highest_NQR_line_MHz": 19.7}, "Sn1": {"Vzz_1e21_V_per_m2": -8.74, "asymmetry": 0.0}, "Sn2": {"Vzz_1e21_V_per_m2": 0.74, "asymmetry": 0.26}}}, "structure": {"cell": {"a": 4.46, "c": 10.227}, "sites": [["La", "2g", 0, 0.5, 0.2394], ["Ni", "1a", 0, 0, 0], ["Ni", "1b", 0.5, 0.5, 0], ["Ni", "2g", 0, 0.5, 0.6311], ["In", "1c", 0.5, 0.5, 0.5], ["Sn", "1d", 0, 0, 0.5], ["Sn", "2g", 0, 0.5, 0.877]], "relaxed_in": "r²SCAN", "starting_structure": "a calculated one from the Alexandria database"}, "ground_state": {"method": "r²SCAN", "program": "our DFT code", "energy_above_hull_meV_per_atom": 0, "magnetic_order": "none"}, "notes_on_the_results": {"notes": ["By Löwdin's projections, In's p orbital along the axis of Vzz holds 0.88 electrons, and the two across it 0.73 each on average. These counts move charge from anions to cations, so they compare only between sites with like neighbours, and to about 0.03 electron. In our tests an imbalance of under 0.2 electron followed the gradient poorly.", "The gradient at Ni1, Ni2 and Ni3 is less sure than the known error says. In our repeats of gradients over 0.3 × 10²¹ V/m² that passed our other checks, our DFT code's and VASP's sizes differed by over a quarter at 17 of 48 sites of Ni and 12 of 44 of Ir, against 4% of all others.", "At La, Ni1, Ni2, Ni3, Sn1 and Sn2, a coarser mesh of k-points may change the gradient by up to a quarter, or by 0.04 × 10²¹ V/m² where it is small."]}, "run_times": {"this_property": ["Our DFT code, r²SCAN single point with electric field gradients, 2 runs (10 atoms): 24 s (968 k-points) and 54 s (1,960 k-points) on 16 vCPUs (AMD EPYC).", "Our DFT code, r²SCAN single point (10 atoms, 432 k-points): 68 s on 4 vCPUs (AMD EPYC).", "Together these used 25 vCPU-minutes."]}}